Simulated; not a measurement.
{"formula": "GeI2", "space_group": "P6_3mc", "property": "orbital make-up of the electronic states", "method": {"name": "r²SCAN+rVV10, with Löwdin's projections of the states", "program": "our DFT code", "known_error": "In our tests on 61 crystals, our DFT code and VASP agreed within 0.05 eV on a centre and 1 point on a share nine times in ten, but another choice of orbitals often changes a share by 10 to 60% of itself, and typically moves a centre by 0.1 eV, or by 0.3 for an early metal's d and 0.7 for a metal's p."}, "notes": ["Our DFT code projects the states on free atoms' orbitals, made orthogonal by Löwdin's method, and our own script averages over energy, so counts and shares are approximate.", "A shell's centre is the mean energy of the middle 80% of its filled states, over all its element's atoms, and its marks are the means around their 10% and 90% points. Its count includes its share of the bonds, so a formally empty shell has one too.", "Energies are from the valence-band top, and states are counted down to −17 eV. A shell may have gaps between its marks, so its centre is a mean and needn't be a level. Weight in a distant band can pull a mark far out, and the centre too.", "The shares of the highest filled and the lowest empty state are means over any states that are degenerate with them. Those within 0.3 eV can differ, since a flatter band nearby can outweigh that state.", "The rest of the states lies in shells that aren't named, such as most elements' outer s, or in no orbital, as between the atoms.", "These states are calculated without spin–orbit coupling, which would split I 5p.", "The remaining notes are on the crystal's structure and ground state.", "The gap of a halide in r²SCAN+rVV10 is typically 25 to 35% too narrow, by our tests.", "With spin–orbit coupling a gap in r²SCAN+rVV10 is usually too narrow, so it needn't be nearer the real one than the gap without."], "values": {"filled_shells": {"Ge 4s": {"electrons_per_atom": 2.0, "centre_eV": -6.55, "lower_mark_eV": -9.5, "upper_mark_eV": -0.5}, "Ge 4p": {"electrons_per_atom": 1.9, "centre_eV": null, "lower_mark_eV": null, "upper_mark_eV": -1.9}, "I 5p": {"electrons_per_atom": 5.1, "centre_eV": -2.12, "lower_mark_eV": -4.4, "upper_mark_eV": -0.6}}, "shares_within_0.3_eV_of_the_valence_band_top_percent": {"I 5p": 77, "Ge 4s": 20, "Ge 4p": 1, "the rest": 1}, "shares_within_0.3_eV_of_the_conduction_band_bottom_percent": {"Ge 4p": 75, "I 5p": 12, "the rest": 13}, "shares_of_the_highest_filled_state_percent": {"I 5p": 76, "Ge 4s": 22, "the rest": 2}, "shares_of_the_lowest_empty_state_percent": {"Ge 4p": 78, "I 5p": 4, "the rest": 18}}, "structure": {"cell": {"a": 4.22, "c": 13.831}, "sites": [["Ge", "2b", "1/3", "2/3", 0], ["I", "2a", 0, 0, 0.1265], ["I", "2b", "1/3", "2/3", 0.3735]], "relaxed_in": "r²SCAN+rVV10", "starting_structure": "a calculated one from the Materials Cloud three-dimensional crystals database, as copied in the data set Massive Atomic Diversity"}, "ground_state": {"method": "r²SCAN+rVV10", "program": "our DFT code", "energy_above_hull_meV_per_atom": 0, "magnetic_order": "none"}, "notes_on_the_results": {"notes": ["Part of Ge 4p lies far down, among the s bands, which pull its lower mark down to −11.2 eV, and can pull its centre too, which comes out at −3.80 eV, so neither is given as a value."]}, "run_times": {"this_property": ["Our DFT code, r²SCAN+rVV10 single point with density of states (6 atoms, 147 k-points, 900-point k-mesh for the density of states): 19 s on 16 vCPUs (AMD EPYC)."]}}